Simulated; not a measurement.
{"material": "amorphous Ge₅Te₇₅Se₂₀", "nominal_atomic_percent": {"Ge": 5.0, "Se": 20.0, "Te": 75.0}, "how_its_cells_were_made": "A learned potential (a NEP) cooled 6 melts of about 100 atoms (starting temperature 1200 K) at 0.7 K/ps, under 0.3 GPa, and another, PET-MAD, annealed them. VASP, in r²SCAN+rVV10 without spin, then relaxed each glass's atoms and volume at 0 K. The melts were cooled under a load, which was chosen to bring six trial glasses near their measured densities. So fast a quench leaves more disorder than a real glass has, and the composition may really crystallise or unmix.", "cell": "Number 5 of 6. One cell's values scatter about the glass's.", "atoms_in_the_cell": {"Ge": 5, "Se": 20, "Te": 75}, "structure": {"method": "A learned potential's quench, last relaxed in r²SCAN+rVV10 by our DFT code.", "cubic_cell_side_angstrom": 15.172, "positions_angstrom": {"Ge": [[12.97, 9.27, 8.13], [13.27, 13.75, 10.88], [3.31, 0.51, 3.44], [2.49, 2.25, 6.76], [13.53, 12.96, 7.9]], "Se": [[1.6, 1.59, 4.65], [13.35, 11.04, 6.53], [12.56, 7.54, 0.99], [5.35, 9.82, 7.68], [4.8, 2.82, 6.72], [11.6, 13.47, 9.18], [5.44, 1.42, 3.7], [8.63, 9.58, 2.62], [14.14, 14.66, 6.34], [11.78, 8.52, 4.36], [4.95, 4.02, 12.37], [10.83, 8.3, 7.92], [3.14, 8.13, 1.2], [15.11, 12.77, 9.68], [6.25, 7.17, 4.56], [2.1, 0.63, 8.44], [1.05, 4.08, 7.27], [14.5, 7.52, 7.5], [6.12, 0.33, 15.05], [3.68, 13.29, 3.64]], "Te": [[7.27, 10.21, 11.89], [10.66, 0.09, 5.71], [13.64, 10.51, 1.29], [11.37, 6.56, 6.05], [1.49, 8.7, 8.11], [7.98, 3.98, 9.17], [2.6, 12.1, 7.28], [7.22, 8.25, 8.71], [2.65, 6.76, 12.67], [1.5, 12.57, 4.7], [6.57, 9.73, 14.86], [0.49, 9.7, 3.44], [4.86, 3.51, 9.26], [9.37, 12.58, 14.8], [3.01, 12.01, 0.24], [11.3, 0.29, 2.9], [0.51, 8.2, 11.41], [7.49, 13.29, 3.4], [4.83, 3.95, 2.92], [12.44, 12.56, 13.08], [10.16, 1.07, 13.81], [4.03, 1.3, 12.23], [8.29, 1.24, 6.32], [2.54, 8.72, 5.39], [1.13, 4.97, 1.3], [4.08, 14.36, 7.56], [12.6, 14.53, 15.13], [1.13, 4.74, 11.47], [13.96, 7.3, 14.0], [7.72, 0.76, 9.43], [4.89, 7.46, 10.55], [9.64, 9.81, 4.96], [10.12, 12.91, 2.81], [6.93, 0.55, 12.29], [4.76, 6.18, 0.83], [7.54, 6.61, 13.21], [12.35, 5.61, 10.09], [14.68, 13.14, 1.44], [2.38, 0.67, 1.04], [1.43, 2.52, 13.02], [3.48, 3.23, 0.54], [9.05, 12.36, 11.88], [10.28, 9.39, 11.26], [11.18, 4.95, 3.28], [8.12, 7.08, 2.75], [4.79, 9.9, 1.99], [6.38, 10.8, 5.59], [3.29, 10.28, 13.29], [10.79, 1.15, 11.09], [1.07, 13.44, 13.8], [7.35, 13.08, 9.33], [9.91, 7.01, 14.91], [13.52, 1.1, 11.58], [14.21, 3.28, 0.83], [9.19, 6.64, 10.94], [8.83, 3.57, 3.7], [3.51, 5.98, 8.74], [12.95, 1.57, 7.34], [14.94, 2.66, 9.07], [2.63, 13.97, 11.52], [13.03, 9.84, 10.69], [14.71, 6.96, 3.09], [7.18, 6.17, 6.76], [1.92, 6.22, 4.51], [6.63, 12.54, 0.02], [10.85, 4.04, 8.39], [10.51, 4.16, 14.33], [4.7, 11.91, 11.51], [12.82, 4.39, 12.52], [8.12, 1.0, 1.2], [15.09, 9.84, 13.99], [13.24, 3.09, 3.45], [7.39, 3.52, 12.87], [7.52, 13.28, 6.41], [7.94, 3.77, 0.86]]}}, "density": {"method": "The volume that VASP's r²SCAN+rVV10 gave after the learned potential's quench.", "known_error": "It was about 4% under the measured density in 32 chalcogenide glasses and films.", "g_per_cm3": 5.47}, "thermal_conductivity": {"method": "Calculated by the harmonic theory of Allen and Feldman, in r²SCAN+rVV10 without spin, by our plane-wave PAW DFT code. That relaxed the cell's atoms again at its volume, to 0.003 eV/Å, and found its force constants by perturbation theory, at 300 eV and Γ. They were interpolated to 4×4×4 wavevectors. The long-ranged forces of the Born charges are left out in this cell, where the filled and empty levels at that k-point, which may be a defect's, lie within 0.5 eV, and the levels there are smeared by 0.05 eV. A mode's diffusivity sums its couplings to the others by the heat flux, and we gave that sum's delta function a Gaussian's standard deviation of 0.27 meV, which is four spacings of the lower half of the modes. The modes have Bose–Einstein statistics, and the structure is frozen at every temperature. Anharmonicity, the long free paths of sound waves, any electrons' heat and a film's interfaces are left out.", "known_error": "It usually reads low, and it failed its check on changes. For about 35 chalcogenide glasses and films at room temperature, it gave a median of about 0.75 of the measured value, and 0.6 to 1.15 for eight in ten. Most bulk selenides read about 0.7, as did Ge₂Sb₂Te₅, the best-measured film, while one laboratory's films and two Te-rich glasses mostly read high. It followed the changes among bulk Ge–Ga–Se glasses, but among like tellurides it did worse than assuming none. Other temperatures are unchecked, and many such glasses soften or crystallise below 600 K.", "cautions": ["Some of these results are doubtful; see the notes after them."], "at_300_k_w_per_m_k": 0.144, "along_x_y_and_z_at_300_k_w_per_m_k": [0.137, 0.148, 0.148], "by_temperature_w_per_m_k": {"100 K": 0.137, "150 K": 0.142, "200 K": 0.143, "250 K": 0.144, "300 K": 0.144, "400 K": 0.145, "500 K": 0.145, "600 K": 0.145}, "notes_on_the_results": {"cautions": ["In this cell, some interpolated modes away from Γ are imaginary, and are left out."]}}, "run_times": ["r²SCAN+rVV10 relaxation, perturbation theory and Allen–Feldman sums in our DFT code (100 atoms): 3,202 s on 16 vCPUs (AMD EPYC)."]}